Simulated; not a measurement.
{"material": "amorphous SiO₂/largely crystalline HfO₂ with an oxide layer of 50% Ga and 50% Zr", "family": "dipole layers between amorphous silica and largely crystalline hafnia", "design": {"dopant": "Zr", "codopant": "Ga", "share": 50}, "added_cations_1e14_per_cm2": {"Ga": 3.63, "Zr": 3.63}, "method": "Learned potentials made this structure. NEP89 quenched the two films, and PET-MAD relaxed them, and then, with every mass set to 25 u, melted the middle of the stack at 5000 K, held it at 3200 K for 4.5 ps, cooled it to 1400 K in 9 ps and then to 100 K, and relaxed it. r²SCAN at 500 eV (PAW, Γ point, dipole correction) then relaxed it for up to 12 steps, towards 0.12 eV/Å. Atoms tagged 0 stayed where the potentials put them, and those tagged 2 moved as one body. The undoped stacks' and crystalline oxides' values were calculated beforehand in the DFT code, with the same PAW files. A threshold shift is the vacuum step of a blank, which is the same stack with a layer of HfO₂, less this stack's.", "check_against_measurements": "This method missed its check: for six elements, differences between mean shifts were 0.32 V off, where 0.25 was allowed and predicting no change gives 0.44. That supports a large change's direction, and not its size. The other quantities are unchecked. No measured shift was compared for Ga. No measured shift was compared for Zr.", "limits": "There is no silicon channel, gate metal or fixed charge, and the layer was put at the interface by hand. The potentials have no explicit long-range electrostatics. PET-MAD's energies favour large dipoles more than r²SCAN's do, so it probably exaggerates differences between layers. The slab's free faces can set its gap. The melt's height is fixed by an assumed volume for each oxide, which the added thickness mostly repeats.", "note": "This is one small glass. Its step scatters from glass to glass by 0.6 to 1.2 V, depending on the layer, so only the mean of many is a prediction. A state's shares are as the DFT code divides it among the atoms, and another division would give other shares.", "zero_of_the_shifts": "The blank only adds HfO₂ to HfO₂, which should shift nothing, yet its vacuum step lies 0.26 ± 0.05 V from that of the stack with no layer, for an unknown cause. So the zero of these shifts is unsure by about that much, and those from the blank were mostly more negative than the measured ones.", "threshold_shift_of_all_cells_V": {"mean": 0.006, "standard_error": 0.062, "cells": 125, "mean_from_the_stack_with_no_layer": 0.278}, "r2SCAN": {"vacuum_step_hafnia_less_silica_eV": -0.864, "slab_gap_eV": 3.912, "highest_filled_state_shares": {"O": 0.95, "Si": 0.0, "Hf": 0.05, "Ga": 0.0, "Zr": 0.0}, "lowest_empty_state_shares": {"O": 0.53, "Si": 0.02, "Hf": 0.14, "Ga": 0.22, "Zr": 0.1}, "threshold_shift_V": -0.636, "largest_force_left_eV_per_angstrom": 0.063, "dopants": {"Ga": {"effective_coordination_number": 4.49, "oxygen_bond_angstrom": 1.903, "share_of_its_oxygens_on_Si": 0.19, "share_of_its_oxygens_on_Hf": 0.81}, "Zr": {"effective_coordination_number": 4.84, "oxygen_bond_angstrom": 2.046, "share_of_its_oxygens_on_Si": 0.52, "share_of_its_oxygens_on_Hf": 0.48}}, "Si_O_Si_bridges": 42, "oxygens_on_one_Si": 12, "O_O_bonds": 0}, "structure_from_the_learned_potentials": {"cell_angstrom": [10.5, 10.5, 29.0], "elements": "O Si O O O O Si O O O Si O O O Si O O Si O Si O Si O O O Si O Si Si O Si Si O O O O Si O O O O O Si O O O O O Si Si Si Si O O O O O O O O Si O O Si Si Si O O Si O Si O O Hf O Hf Hf Hf Hf O Hf O Hf Hf O O Hf O Hf O Hf O Hf O O Hf O O O Hf O Hf O O O O O O O O O O Hf O O O O O O O O O O O Hf Hf Hf O Hf O O Hf O O O O Hf O Hf O Hf O O O O Ga O Ga Zr Zr Ga O O O Ga Zr O O O Zr O O O O O O", "tags": "0101000010011010010001010111010000100011110111101101010110111110100100111122112212211212121122221111122122211221212221111222122111121211122221211111111111111111111111", "positions_angstrom": [[2.121, 7.28, 5.418], [6.464, 9.456, 9.902], [10.264, 1.556, 8.153], [2.938, 5.552, 13.792], [2.691, 8.242, 7.908], [8.355, 8.876, 6.973], [4.831, 10.38, 6.302], [0.05, 10.174, 6.192], [4.852, 3.071, 13.664], [6.27, 8.581, 8.541], [0.687, 0.964, 6.93], [2.399, 9.342, 11.055], [1.191, 2.269, 10.214], [10.127, 7.461, 5.789], [1.234, 8.26, 11.299], [0.096, 8.623, 8.205], [5.405, 4.219, 6.568], [5.023, 5.511, 10.428], [1.073, 3.748, 7.758], [0.381, 2.865, 8.912], [3.674, 9.359, 5.724], [9.156, 3.926, 10.901], [3.021, 3.514, 5.895], [7.58, 8.923, 11.116], [0.8, 4.905, 5.434], [5.869, 3.246, 12.43], [7.177, 3.991, 13.033], [0.821, 1.159, 14.455], [0.868, 6.426, 6.002], [5.343, 4.062, 11.118], [1.425, 3.586, 6.183], [3.498, 0.993, 8.524], [4.831, 1.484, 5.828], [4.603, 10.494, 7.894], [6.909, 0.497, 9.685], [6.742, 6.724, 6.811], [9.913, 8.779, 6.743], [4.023, 2.496, 8.127], [3.591, 0.851, 10.132], [2.261, 3.286, 12.465], [8.745, 0.671, 11.519], [8.722, 5.342, 11.556], [6.857, 8.356, 7.055], [3.538, 5.898, 11.064], [1.643, 7.311, 12.526], [9.931, 4.047, 9.503], [6.016, 6.644, 10.989], [1.055, 6.288, 7.621], [3.085, 6.523, 12.534], [8.127, 5.3, 13.095], [1.317, 7.613, 8.511], [8.945, 9.623, 11.925], [0.813, 2.128, 5.78], [10.287, 8.959, 11.361], [2.126, 0.716, 7.672], [3.835, 0.18, 12.823], [0.895, 1.118, 12.809], [6.137, 9.443, 6.059], [7.944, 2.927, 10.442], [1.271, 7.254, 10.044], [3.721, 10.22, 11.293], [10.1, 3.219, 12.015], [9.427, 6.709, 18.05], [5.452, 5.758, 7.181], [7.474, 1.466, 10.888], [3.242, 7.932, 6.39], [4.287, 6.706, 6.575], [5.129, 9.372, 10.88], [4.372, 2.923, 6.584], [5.309, 5.519, 8.788], [1.048, 2.47, 11.855], [9.268, 5.095, 14.239], [2.41, 7.105, 17.594], [7.489, 5.639, 18.255], [2.487, 3.278, 21.561], [4.237, 4.692, 22.047], [9.503, 9.535, 15.42], [9.378, 2.974, 19.495], [4.236, 9.939, 22.06], [5.991, 5.804, 21.766], [5.89, 8.265, 19.476], [9.486, 3.274, 21.565], [0.736, 4.689, 22.047], [2.498, 8.316, 19.462], [4.193, 7.097, 19.483], [2.486, 0.552, 21.764], [9.428, 8.254, 19.454], [4.236, 8.565, 23.532], [7.676, 0.571, 18.241], [7.733, 3.316, 23.519], [4.206, 0.249, 17.686], [3.758, 9.138, 15.909], [9.488, 2.023, 23.148], [2.486, 8.526, 21.577], [4.233, 3.32, 23.517], [0.738, 9.937, 22.06], [0.703, 1.939, 19.141], [7.28, 6.628, 13.453], [3.325, 1.758, 18.487], [0.837, 5.772, 18.166], [4.517, 1.124, 15.789], [7.739, 4.69, 22.05], [0.736, 6.124, 23.577], [5.944, 6.986, 17.56], [4.237, 0.881, 23.577], [5.984, 3.279, 21.563], [5.984, 8.527, 21.577], [0.632, 4.436, 19.791], [8.104, 4.509, 19.763], [0.737, 0.88, 23.578], [0.74, 3.318, 23.517], [5.925, 9.184, 14.278], [2.487, 7.271, 23.156], [4.013, 4.481, 19.853], [7.742, 6.123, 23.58], [9.486, 0.546, 21.769], [5.989, 0.552, 21.766], [0.736, 9.647, 20.004], [7.244, 2.784, 15.426], [5.902, 4.345, 17.932], [7.718, 9.613, 19.769], [9.488, 5.802, 21.762], [9.485, 8.523, 21.575], [4.237, 6.125, 23.576], [4.211, 5.458, 18.063], [7.735, 9.937, 22.062], [5.987, 2.027, 23.147], [0.784, 7.217, 19.666], [2.436, 3.195, 19.462], [8.922, 2.342, 17.558], [2.413, 4.499, 17.94], [2.488, 2.028, 23.146], [2.172, 9.764, 17.842], [2.486, 5.804, 21.761], [5.944, 9.525, 17.848], [9.688, 9.84, 17.881], [5.594, 2.895, 16.408], [7.737, 0.878, 23.582], [9.488, 7.27, 23.156], [0.737, 8.565, 23.532], [5.989, 7.273, 23.158], [4.179, 9.689, 19.756], [7.732, 8.564, 23.533], [7.59, 7.176, 19.671], [0.107, 4.849, 16.516], [9.503, 6.272, 15.818], [8.32, 7.779, 15.755], [4.376, 10.255, 14.494], [9.084, 3.288, 15.764], [3.069, 3.68, 14.306], [0.699, 0.249, 18.538], [6.284, 1.725, 11.958], [1.728, 2.336, 15.062], [8.112, 5.058, 16.501], [1.996, 8.571, 16.238], [6.111, 7.893, 12.51], [8.115, 1.594, 19.859], [4.144, 4.257, 16.091], [5.929, 1.529, 17.903], [6.535, 8.544, 16.095], [0.314, 7.861, 15.807], [8.888, 9.378, 13.508], [9.773, 1.377, 14.983], [4.225, 7.605, 12.932], [1.06, 10.165, 15.121], [7.738, 10.204, 16.232]]}, "structure_after_r2SCAN": {"cell_angstrom": [10.5, 10.5, 29.0], "elements": "O Si O O O O Si O O O Si O O O Si O O Si O Si O Si O O O Si O Si Si O Si Si O O O O Si O O O O O Si O O O O O Si Si Si Si O O O O O O O O Si O O Si Si Si O O Si O Si O O Hf O Hf Hf Hf Hf O Hf O Hf Hf O O Hf O Hf O Hf O Hf O O Hf O O O Hf O Hf O O O O O O O O O O Hf O O O O O O O O O O O Hf Hf Hf O Hf O O Hf O O O O Hf O Hf O Hf O O O O Ga O Ga Zr Zr Ga O O O Ga Zr O O O Zr O O O O O O", "tags": "0101000010011010010001010111010000100011110111101101010110111110100100111122112212211212121122221111122122211221212221111222122111121211122221211111111111111111111111", "positions_angstrom": [[2.121, 7.28, 5.418], [6.456, 9.487, 9.856], [10.264, 1.556, 8.153], [2.945, 5.555, 13.75], [2.691, 8.242, 7.908], [8.355, 8.876, 6.973], [4.831, 10.38, 6.302], [0.05, 10.174, 6.192], [4.77, 2.985, 13.59], [6.27, 8.581, 8.541], [0.687, 0.964, 6.93], [2.406, 9.279, 10.909], [1.196, 2.258, 10.179], [10.127, 7.461, 5.789], [1.22, 8.244, 11.241], [0.096, 8.623, 8.205], [5.405, 4.219, 6.568], [4.97, 5.452, 10.402], [1.073, 3.748, 7.758], [0.381, 2.865, 8.912], [3.674, 9.359, 5.724], [9.11, 3.914, 10.847], [3.021, 3.514, 5.895], [7.576, 8.902, 11.002], [0.8, 4.905, 5.434], [5.786, 3.196, 12.36], [7.048, 4.025, 12.936], [0.849, 1.001, 14.316], [0.868, 6.426, 6.002], [5.221, 3.969, 11.042], [1.425, 3.586, 6.183], [3.498, 0.993, 8.524], [4.831, 1.484, 5.828], [4.603, 10.494, 7.894], [6.884, 0.521, 9.622], [6.742, 6.724, 6.811], [9.913, 8.779, 6.743], [4.023, 2.496, 8.127], [3.585, 0.863, 10.121], [2.164, 3.329, 12.403], [8.714, 0.646, 11.467], [8.646, 5.333, 11.459], [6.857, 8.356, 7.055], [3.495, 5.886, 11.019], [1.627, 7.334, 12.495], [9.916, 4.04, 9.473], [6.006, 6.528, 10.988], [1.055, 6.288, 7.621], [3.063, 6.526, 12.488], [8.04, 5.297, 12.99], [1.317, 7.613, 8.511], [8.933, 9.588, 11.824], [0.813, 2.128, 5.78], [10.296, 8.986, 11.24], [2.126, 0.716, 7.672], [3.755, 0.142, 12.733], [0.903, 1.052, 12.671], [6.137, 9.443, 6.059], [7.902, 2.919, 10.38], [1.236, 7.192, 10.025], [3.694, 10.178, 11.215], [10.027, 3.162, 11.958], [9.433, 6.466, 17.784], [5.452, 5.758, 7.181], [7.454, 1.46, 10.843], [3.242, 7.932, 6.39], [4.287, 6.706, 6.575], [5.123, 9.366, 10.821], [4.372, 2.923, 6.584], [5.309, 5.519, 8.788], [0.996, 2.447, 11.799], [9.258, 5.04, 14.026], [2.428, 6.871, 17.318], [7.481, 5.408, 17.999], [2.471, 3.012, 21.27], [4.222, 4.426, 21.755], [9.545, 9.365, 15.284], [9.366, 2.736, 19.214], [4.221, 9.674, 21.769], [5.976, 5.538, 21.475], [5.895, 8.018, 19.195], [9.47, 3.009, 21.274], [0.721, 4.424, 21.755], [2.5, 8.068, 19.186], [4.189, 6.866, 19.226], [2.471, 0.286, 21.473], [9.424, 8.011, 19.182], [4.22, 8.3, 23.241], [7.646, 0.359, 17.972], [7.717, 3.051, 23.228], [4.209, 0.03, 17.474], [3.796, 8.938, 15.708], [9.472, 1.758, 22.857], [2.47, 8.26, 21.285], [4.218, 3.054, 23.226], [0.722, 9.672, 21.769], [0.686, 1.702, 18.855], [7.212, 6.616, 13.432], [3.306, 1.514, 18.265], [0.849, 5.535, 17.892], [4.453, 0.977, 15.601], [7.723, 4.424, 21.759], [0.721, 5.858, 23.286], [5.955, 6.774, 17.311], [4.222, 0.615, 23.286], [5.968, 3.014, 21.271], [5.969, 8.262, 21.286], [0.612, 4.201, 19.507], [8.088, 4.264, 19.489], [0.722, 0.614, 23.287], [0.724, 3.053, 23.226], [5.94, 9.154, 14.089], [2.472, 7.005, 22.865], [3.998, 4.226, 19.577], [7.727, 5.858, 23.289], [9.471, 0.281, 21.478], [5.973, 0.287, 21.475], [0.703, 9.401, 19.714], [7.237, 2.569, 15.149], [5.914, 4.122, 17.681], [7.726, 9.365, 19.473], [9.473, 5.536, 21.471], [9.47, 8.258, 21.284], [4.221, 5.86, 23.285], [4.215, 5.22, 17.815], [7.72, 9.672, 21.771], [5.972, 1.762, 22.856], [0.792, 6.974, 19.382], [2.406, 2.963, 19.186], [8.894, 2.146, 17.285], [2.404, 4.257, 17.664], [2.472, 1.763, 22.855], [2.176, 9.533, 17.588], [2.47, 5.539, 21.47], [5.954, 9.317, 17.594], [9.706, 9.63, 17.574], [5.592, 2.695, 16.138], [7.722, 0.613, 23.291], [9.473, 7.005, 22.865], [0.722, 8.3, 23.241], [5.973, 7.007, 22.866], [4.177, 9.448, 19.474], [7.717, 8.298, 23.242], [7.597, 6.932, 19.415], [0.114, 4.625, 16.241], [9.51, 6.101, 15.624], [8.364, 7.627, 15.614], [4.347, 10.114, 14.336], [9.069, 3.1, 15.519], [2.988, 3.643, 14.226], [0.71, 0.018, 18.262], [6.268, 1.692, 11.915], [1.708, 2.204, 14.943], [8.102, 4.843, 16.243], [2.036, 8.337, 15.992], [6.104, 7.874, 12.398], [8.121, 1.35, 19.59], [4.164, 4.13, 15.908], [5.921, 1.333, 17.644], [6.549, 8.356, 15.85], [0.35, 7.666, 15.575], [8.86, 9.232, 13.371], [9.796, 1.157, 14.826], [4.202, 7.626, 12.834], [1.118, 9.987, 14.911], [7.722, 10.025, 15.988]]}, "run_times": ["melt and quench of 2 cells with the learned potential PET-MAD, 64 runs (166 atoms): 2,154 to 4,766 s each on 4 vCPUs (AMD EPYC, Intel Xeon).", "r²SCAN relaxation, 128 runs (166 atoms): 99 to 749 s each on 16 vCPUs (AMD EPYC, Intel Xeon).", "HSE06 single point, 4 runs (166 atoms): 464 to 892 s each on 16 vCPUs (AMD EPYC, Intel Xeon)."]}